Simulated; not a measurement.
{"formula": "VS3", "space_group": "P2_1/m", "property": "phonon spectrum", "method": {"name": "harmonic phonons by finite displacements in r²SCAN+rVV10", "program": "The DFT code for the forces and phonopy 4.13 for the interpolation, with our own scripts for the force constants and sums", "known_error": "In our tests of r²SCAN on magnetic insulators, mostly with a U, the highest optical frequency at Γ, without any longitudinal shift, was typically 1% from the measured one and at worst 35% (17 crystals), and the entropy, which lacks the spins' part, up to 22% too low (4)."}, "notes": ["The force constants are from frozen waves at 8 distinct wavevectors, on a superlattice that is at least 6 Å across.", "Its magnetic state has less symmetry than its space group, as has any distortion that comes with it, which can split modes, and where it makes two kinds of one named point, the softer is listed.", "The LO–TO splitting is from Born charges and ε∞ found by perturbation theory with PBEsol+U, on the crystal as relaxed in PBEsol+U, with a U of 2.4 eV on V, so the longitudinal modes and the highest frequency are less sure than the rest.", "The sums over the modes are given whether or not the crystal survives to each temperature, and leave out anharmonicity, thermal expansion and the spins' part.", "An instability between the calculated wavevectors could be missed, as could a weak one to a uniform strain.", "The Debye temperature is that of a Debye spectrum with the same mean frequency, and can lie far from the usual one, which rests on the sound waves.", "The dispersion's lines are in the reciprocal axes of the conventional cell, and run from Γ up to the wave that doubles the primitive cell. A point with * is interpolated, which is least sure for the lowest branches, and can make a real mode imaginary. At ζ = 0 the longitudinal modes have their shift for that direction. On a superlattice under 10 Å across, a low mode with * can be off by half or more, as one was in our test of HfVGe. The moments make some equivalent directions unlike. Each line is only one of those, and its indices don't say which.", "Wavevectors q are in the reciprocal axes of the conventional cell.", "The remaining notes are on the crystal's structure and ground state.", "Without a U, the gap in r²SCAN+rVV10 of a compound with moments on an open d shell can be several times too narrow.", "r²SCAN+rVV10 can choose the wrong magnetic order, or give one to a crystal that really has none."], "caution": "Some of these results are doubtful; see the notes after them.", "structure": {"cell": {"a": 4.859, "b": 3.341, "c": 8.851, "beta": 97.57}, "sites": [["V", "2e", 0.2143, 0.25, 0.3495], ["S", "2e", 0.0349, 0.25, 0.8182], ["S", "2e", 0.6263, 0.25, 0.8242], ["S", "2e", 0.7382, 0.25, 0.4535]], "relaxed_in": "r²SCAN+rVV10", "starting_structure": "a calculated one from the Alexandria database"}, "values": {"has_imaginary_modes": false, "highest_frequency_cm-1": 613, "optical_frequencies_at_gamma_cm-1": [80, 100, 123, 125, 150, 151, 179, 210, 231, 261, 298, 304, 317, 320, 340, 347, 374, 383, 403, 597, 603], "frequencies_at_zone_boundary_cm-1": {"q = (0, 0, 1/2)": [18, 32, 51, 78, 99, 117, 126, 149, 152, 166, 210, 234, 260, 303, 303, 317, 320, 340, 346, 375, 383, 404, 601, 603], "q = (0, 1/2, 0)": [58, 59, 129, 129, 168, 168, 197, 197, 200, 200, 249, 249, 253, 253, 292, 292, 316, 316, 346, 347, 371, 371, 586, 586], "q = (0, 1/2, 1/2)": [59, 59, 135, 135, 168, 168, 191, 191, 197, 198, 249, 250, 258, 258, 291, 291, 316, 316, 346, 346, 371, 371, 586, 586], "q = (1/2, 0, 0)": [82, 89, 102, 116, 136, 143, 174, 177, 181, 182, 241, 241, 249, 253, 303, 307, 340, 341, 359, 361, 390, 391, 607, 613], "q = (1/2, 0, 1/2)": [84, 88, 106, 110, 143, 143, 172, 177, 179, 179, 241, 242, 250, 253, 304, 304, 340, 341, 360, 360, 389, 391, 607, 613], "q = (1/2, 1/2, 1/2)": [148, 149, 153, 154, 185, 185, 188, 190, 221, 222, 247, 247, 266, 267, 293, 294, 316, 316, 357, 357, 359, 359, 596, 597], "q = (1/2, 1/2, 0)": [149, 150, 151, 151, 182, 182, 192, 194, 221, 221, 247, 248, 266, 267, 293, 294, 316, 316, 357, 358, 359, 359, 597, 597]}, "dispersion_cm-1": {"(ζ, 0, 0)": {"ζ = 0": [0, 0, 0, 80, 100, 123, 125, 150, 151, 179, 214, 231, 261, 298, 304, 317, 320, 344, 347, 374, 383, 403, 597, 603], "ζ = 1/8*": [24, 28, 53, 100, 109, 118, 129, 155, 156, 177, 217, 231, 259, 296, 304, 316, 321, 344, 348, 373, 383, 402, 598, 604], "ζ = 1/4*": [47, 57, 96, 109, 124, 134, 139, 163, 166, 175, 224, 233, 255, 289, 303, 309, 328, 344, 350, 370, 384, 399, 602, 608], "ζ = 3/8*": [68, 85, 99, 121, 130, 142, 167, 171, 174, 180, 234, 236, 248, 272, 303, 307, 335, 343, 355, 365, 387, 395, 605, 611], "ζ = 1/2": [82, 89, 102, 116, 136, 143, 174, 177, 181, 182, 241, 241, 249, 253, 303, 307, 340, 341, 359, 361, 390, 391, 607, 613]}, "(0, ζ, 0)": {"ζ = 0": [0, 0, 0, 80, 100, 123, 125, 150, 151, 179, 210, 234, 261, 298, 304, 317, 320, 340, 347, 379, 383, 403, 597, 603], "ζ = 1/8*": [36, 43, 70, 79, 94, 117, 139, 164, 172, 174, 215, 244, 266, 288, 301, 311, 318, 335, 350, 375, 380, 399, 595, 600], "ζ = 1/4*": [72, 75, 88, 96, 116, 125, 162, 171, 193, 201, 225, 258, 272, 275, 290, 297, 316, 325, 351, 360, 376, 389, 591, 594], "ζ = 3/8*": [64, 65, 121, 133, 136, 151, 168, 199, 206, 210, 236, 256, 265, 269, 280, 295, 315, 318, 348, 349, 372, 377, 587, 589], "ζ = 1/2": [58, 59, 129, 129, 168, 168, 197, 197, 200, 200, 249, 249, 253, 253, 292, 292, 316, 316, 346, 347, 371, 371, 586, 586]}, "(0, 0, ζ)": {"ζ = 0": [0, 0, 0, 80, 100, 123, 125, 150, 151, 179, 210, 231, 261, 298, 304, 317, 320, 340, 347, 374, 383, 404, 601, 603], "ζ = 1/8*": [7, 12, 19, 79, 100, 122, 125, 150, 151, 177, 210, 232, 261, 299, 304, 317, 320, 340, 347, 374, 383, 404, 601, 603], "ζ = 1/4*": [13, 22, 35, 79, 99, 120, 125, 150, 151, 173, 210, 233, 260, 300, 304, 317, 320, 340, 346, 374, 383, 404, 601, 603], "ζ = 3/8*": [17, 29, 47, 78, 99, 118, 126, 149, 152, 168, 210, 234, 260, 302, 303, 317, 320, 340, 346, 375, 383, 404, 601, 603], "ζ = 1/2": [18, 32, 51, 78, 99, 117, 126, 149, 152, 166, 210, 234, 260, 303, 303, 317, 320, 340, 346, 375, 383, 404, 601, 603]}}, "density_of_states": {"bin_width_cm-1": 40, "percent_of_modes": [0, 3, 8, 13, 12, 8, 13, 14, 10, 11, 0, 0, 0, 0, 5, 3]}, "mean_frequency_cm-1": 266, "mean_frequency_by_element_cm-1": {"V": 261, "S": 267}, "debye_temperature_of_the_mean_frequency_K": 509, "widest_gap_cm-1": 182, "branch_groups": [{"branches": 22, "range_cm-1": [0, 404], "kinetic_energy_percent": {"S": 73, "V": 27}}, {"branches": 2, "range_cm-1": [586, 613], "kinetic_energy_percent": {"S": 99}}], "zero_point_energy_meV_per_atom": 49.4, "vibrational_free_energy_meV_per_atom": {"50 K": 49, "100 K": 47, "200 K": 36, "298 K": 15, "600 K": -88, "1000 K": -282}, "vibrational_entropy_J_per_K_mol_atoms": {"50 K": 1.5, "100 K": 6.1, "200 K": 16.2, "298 K": 24.1, "600 K": 40.1, "1000 K": 52.6}, "isochoric_heat_capacity_J_per_K_mol_atoms": {"50 K": 3.5, "100 K": 10.4, "200 K": 18.3, "298 K": 21.4, "600 K": 23.9, "1000 K": 24.6}, "isochoric_specific_heat_at_298_K_J_per_g_K": 0.581, "mean_on_site_force_constant_N_per_m": {"V": 236, "S": 174}, "rms_displacement_along_one_axis_at_298_K_Å": {"V": 0.078, "S": 0.096}, "rms_displacement_along_one_axis_at_0_K_Å": {"V": 0.041, "S": 0.052}, "rms_displacement_by_axis_at_298_K_Å": {"V": {"a": 0.082, "b": 0.078, "c": 0.075}, "S": {"a": 0.088, "b": 0.094, "c": 0.105}}}, "ground_state": {"method": "r²SCAN+rVV10", "program": "dft", "energy_above_hull_meV_per_atom": 23, "magnetic_order": "antiferromagnetic"}, "notes_on_the_results": {"notes": ["The optical frequencies at Γ are without the shift of the longitudinal modes, which takes none above the highest.", "The zone's boundary is listed only where a wave doubles the cell. The softest mode there has 65% of its kinetic energy on S and 35% on V, and moves the atoms mostly along a.", "The displacements are rough, since they rest on long waves that slide layers, chains or molecules past one another.", "The forces are those of its calculated antiferromagnetic order at 0 K.", "The remaining notes are on the crystal's structure and ground state.", "Learned potentials relaxed some other structures of this formula and put them higher, and DFT didn't calculate them, so one may still be lower."]}, "run_times": {"this_property": ["r²SCAN+rVV10 single point, 109 runs (spin-polarised): from 20 s (16 atoms, 192 k-points) to 81 s (32 atoms, 96 k-points) on 16 vCPUs (AMD EPYC), summing to 88 min.", "PBEsol+U single point, 4 runs (16 atoms, spin-polarised): from 8 s (24 k-points, light settings) to 12 s (32 k-points) on 4 vCPUs (AMD EPYC), summing to 37 s.", "PBEsol+U single point (16 atoms, 192 k-points, spin-polarised): 12 s on 16 vCPUs (AMD EPYC).", "PBEsol+U search for the lowest filling of the orbitals, 2 runs (16 atoms, 12 k-points, spin-polarised, light settings): 4 to 5 s each on 4 vCPUs (AMD EPYC).", "PBEsol+U relaxation, 2 runs (16 atoms, spin-polarised): 19 s (168 k-points, 2 steps) and 25 s (75 k-points, 9 steps) on 16 vCPUs (AMD EPYC).", "PBEsol+U single point with band energies, 3 runs (16 atoms, 168 k-points, spin-polarised): from 17 s (bands at 45 k-points) to 31 s (bands at 261 k-points) on 16 vCPUs (AMD EPYC), summing to 78 s.", "PBEsol+U DFPT permittivity and Born charges with their ground state (16 atoms, 90 k-points, 576-point k-mesh for the field's response in a reduced basis, spin-polarised): 7.0 min on 32 vCPUs (AMD EPYC).", "phonopy, phonon spectrum and thermal properties from given force constants (8 atoms): 3 s on 4 vCPUs (Intel Xeon).", "phonopy, phonon density of states from given force constants (8 atoms): 2 s on 4 vCPUs (Intel Xeon).", "phonopy, phonon dispersion from given force constants (8 atoms): 1 s on 4 vCPUs (Intel Xeon).", "Together these used 28 vCPU-hours."]}}